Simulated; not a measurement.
{"material": "amorphous Ta₃₈Si₃₀Zr₂₂Y₁₀ oxide", "nominal_atomic_percent": {"O": 68.15, "Si": 9.55, "Ta": 12.1, "Y": 3.18, "Zr": 7.01}, "how_its_cells_were_made": "The learned potential PET-MAD-S 1.6 cooled 6 melts of about 100 atoms (starting temperature 4200 to 4400 K) at 92 to 98 K/ps, with its pressure corrected to DFT's, to 45% of their starting temperature, and then to 300 K in a few ps. VASP, in r²SCAN+rVV10 without spin, then relaxed each glass's atoms and volume at 0 K. Springs kept the hot anions from pairing. So fast a quench leaves more disorder than a real glass has, and the composition may really crystallise or unmix.", "cell": "Number 4 of 6. One cell's values scatter about the glass's.", "atoms_in_the_cell": {"O": 69, "Si": 9, "Ta": 13, "Y": 3, "Zr": 7}, "structure": {"method": "A learned potential's quench, last relaxed in r²SCAN+rVV10 by our DFT code.", "cubic_cell_side_angstrom": 11.003, "positions_angstrom": {"O": [[6.25, 3.27, 8.65], [5.76, 2.23, 1.92], [2.5, 8.32, 10.15], [10.77, 1.29, 9.82], [3.49, 3.33, 4.05], [2.74, 5.81, 9.56], [3.4, 2.31, 6.5], [1.5, 0.08, 6.78], [3.85, 6.96, 0.86], [3.29, 3.43, 10.38], [9.0, 2.92, 8.63], [4.59, 9.33, 4.02], [9.9, 8.93, 2.88], [4.16, 4.81, 7.37], [1.02, 3.36, 1.2], [0.07, 6.83, 9.81], [4.53, 10.73, 6.35], [6.7, 7.61, 3.91], [3.74, 10.41, 8.72], [1.2, 5.13, 3.32], [5.65, 7.95, 6.1], [3.32, 7.83, 7.56], [10.02, 10.84, 7.69], [7.43, 5.57, 1.74], [10.72, 10.37, 5.04], [0.94, 5.9, 7.57], [7.54, 7.44, 9.98], [4.03, 0.84, 3.59], [9.36, 0.25, 1.32], [6.42, 5.31, 5.52], [8.99, 9.66, 9.92], [0.18, 8.77, 0.45], [2.34, 1.71, 8.91], [9.2, 5.74, 6.64], [5.18, 8.58, 9.98], [6.73, 6.03, 8.05], [3.93, 9.66, 1.0], [7.08, 10.31, 5.59], [9.9, 4.57, 2.12], [8.92, 8.63, 6.28], [7.48, 3.21, 6.59], [3.72, 4.5, 1.73], [8.92, 1.0, 5.96], [6.29, 1.85, 4.87], [7.37, 0.9, 8.08], [8.3, 5.0, 9.98], [0.22, 2.33, 7.37], [1.16, 10.83, 2.87], [0.7, 8.87, 8.29], [8.07, 2.89, 1.18], [7.95, 4.01, 3.64], [1.78, 4.16, 5.89], [6.92, 9.44, 8.24], [6.95, 0.13, 0.07], [9.54, 6.93, 1.02], [7.22, 8.73, 1.19], [10.1, 2.99, 5.13], [4.17, 6.72, 4.09], [3.0, 1.42, 1.32], [5.65, 5.43, 10.33], [0.34, 3.74, 9.44], [8.51, 1.42, 3.35], [1.0, 10.98, 0.24], [1.37, 1.8, 4.81], [0.6, 7.49, 5.16], [6.52, 10.94, 2.88], [0.99, 6.08, 1.1], [9.1, 6.91, 4.25], [2.25, 8.31, 2.76]], "Si": [[8.29, 4.25, 2.05], [7.54, 2.48, 8.07], [5.21, 7.89, 4.52], [3.86, 8.42, 10.98], [10.53, 2.48, 8.81], [0.47, 4.68, 1.92], [10.94, 7.16, 0.37], [7.07, 5.95, 9.71], [2.5, 2.89, 5.23]], "Ta": [[5.91, 4.55, 7.16], [1.8, 7.38, 8.55], [7.51, 1.08, 1.66], [10.22, 8.57, 4.79], [10.86, 10.25, 1.72], [4.04, 2.54, 2.39], [3.91, 5.11, 10.87], [8.25, 2.55, 4.78], [7.18, 9.29, 10.41], [5.67, 0.15, 4.59], [3.07, 0.64, 7.48], [8.21, 10.44, 7.11], [10.93, 1.09, 5.9]], "Y": [[9.92, 5.39, 8.69], [2.27, 4.0, 8.09], [0.02, 5.3, 5.36]], "Zr": [[4.89, 9.08, 7.75], [3.09, 10.17, 2.67], [1.65, 1.98, 10.86], [8.11, 7.35, 2.32], [7.69, 6.83, 5.8], [10.85, 10.17, 9.52], [2.8, 6.46, 2.73]]}}, "density": {"method": "The volume that VASP's r²SCAN+rVV10 gave after the learned potential's quench.", "known_error": "It was 4% from the measured density (root mean square) in 45 oxide glasses and dense films.", "g_per_cm3": 5.75}, "thermal_conductivity": {"method": "Calculated by the harmonic theory of Allen and Feldman, in r²SCAN+rVV10 without spin, by our plane-wave PAW DFT code. That relaxed the cell's atoms again at its volume, to 0.003 eV/Å, and found its force constants by perturbation theory, at 500 eV and Γ. They were interpolated to 4×4×4 wavevectors, with the long-ranged forces of the Born charges. A mode's diffusivity sums its couplings to the others by the heat flux, and we gave that sum's delta function a Gaussian's standard deviation of 1.2 meV, which is four spacings of the lower half of the modes. The modes have Bose–Einstein statistics, and the structure is frozen at every temperature. Anharmonicity, the long free paths of sound waves, any electrons' heat and a film's interfaces are left out.", "known_error": "It usually reads low, and it failed its check on films. For about 55 bulk oxide glasses at room temperature, it gave a median 0.8 of the measured value, and 0.65 to 1.1 for eight in ten. About a quarter of those were measured as diffusivities, which we multiplied by our own heat capacities. For 19 oxide and nitride films the median was 0.8 too, but that range was 0.5 to 1.6, and it predicted the changes between one laboratory's films no better than assuming none. In–Zn and In–Ga–Zn oxides read 0.45 to 0.75, and no oxide of Hf or Zr could be checked. Other temperatures are nearly unchecked, and the cold values can be much lower still, as Si₃N₄'s was at 100 K.", "at_300_k_w_per_m_k": 0.716, "along_x_y_and_z_at_300_k_w_per_m_k": [0.729, 0.766, 0.653], "by_temperature_w_per_m_k": {"100 K": 0.366, "150 K": 0.499, "200 K": 0.594, "250 K": 0.664, "300 K": 0.716, "400 K": 0.785, "500 K": 0.826, "600 K": 0.851}}, "dielectric_response": {"method": "Perturbation theory in r²SCAN+rVV10 by our DFT code, on a shifted 2×2×2 mesh, with the ions' part from the harmonic modes at Γ. One soft mode can dominate that part in a cell.", "known_error": "These weren't themselves checked against measurements. In 356 oxide cells both constants were a median 2% above those of a method in VASP, whose static constant erred by about 25% against measured oxides. That one was 1.6 to 1.8 times too high for five of nine films with much La or Zr, and only 0.4 to 0.6 of the four highest measured constants, those of Nb₂O₅, SrTa₂O₆, LaLuO₃ and a bismuth borate.", "electronic_dielectric_constant": 3.81, "static_dielectric_constant": 16.0, "mean_born_charges_e": {"O": -2.26, "Si": 3.65, "Ta": 5.79, "Y": 4.01, "Zr": 5.11}}, "run_times": ["r²SCAN+rVV10 relaxation, perturbation theory with a field and Allen–Feldman sums in our DFT code (101 atoms): 609 s on 16 vCPUs (AMD EPYC)."]}